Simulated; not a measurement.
{"formula": "Sc2In3", "space_group": "Fdd2", "property": "plasma frequency and Fermi velocity", "method": {"name": "r²SCAN", "program": "The DFT code and BoltzTraP2 26.3.1", "known_error": "In our tests on 28 metals, its plasma frequencies missed the measured ones by 13% in the median and were mostly too high, most of all in the magnets Fe and FeSn, at 1.7 and 2.6 times the measured."}, "notes": ["BoltzTraP2 interpolated the bands from 195 irreducible k-points. The sums over the Fermi surface are at 300 K, without spin–orbit coupling. The plasma frequency is Drude's, unscreened. All electrons are taken to have one mean free path λ, which isn't calculated. Correlations that make electrons heavier are left out."], "caution": "The crystal's structure or ground state is in some doubt; see the notes after the results.", "values": {"plasma_frequency_eV": 3.04, "rms_fermi_velocity_1e5_m_per_s": 3.49, "resistivity_times_mean_free_path_1e-16_ohm_m2": 19.6, "lowest_plasma_frequency_eV": 2.56, "highest_plasma_frequency_eV": 3.33, "resistivity_times_mean_free_path_along_best_axis_1e-16_ohm_m2": 15.7, "resistivity_times_mean_free_path_along_worst_axis_1e-16_ohm_m2": 26.6}, "structure": {"cell": {"a": 10.408, "b": 14.79, "c": 5.962}, "sites": [["Sc", "16b", 0.0547, 0.197, 0], ["In", "8a", 0, 0, 0.1005], ["In", "16b", 0.0594, 0.1091, 0.5187]], "relaxed_in": "r²SCAN", "starting_structure": "a calculated one from the Open Quantum Materials Database"}, "ground_state": {"method": "r²SCAN", "program": "dft", "energy_above_hull_meV_per_atom": 50, "magnetic_order": "none"}, "notes_on_the_results": {"notes": ["The plasma frequency is 3.33 eV along c, 3.19 along a and 2.56 along b, with a root mean square of 3.04. On their own k-mesh, these sums have 0.67 states per eV and atom at the Fermi level.", "The resistivity times λ is 15.7 × 10⁻¹⁶ Ω m² along c, 19.2 along a and 26.6 along b, with a harmonic mean of 19.6.", "The remaining notes are on the crystal's structure and ground state.", "Another structure of this formula, one from Alexandria in space group P4/m, lies 31 meV per atom below the crystal."]}, "run_times": {"this_property": ["r²SCAN single point with band energies, 3 runs (10 atoms, 240 k-points): from 11 s (bands at 72 k-points) to 40 s (bands at 320 k-points) on 16 vCPUs, summing to 77 s.", "BoltzTraP2, band interpolation and Boltzmann transport, 2 runs (10 atoms): 3 s (7 bands, 72 irreducible k-points) and 4 s (8 bands, 195 irreducible k-points) on 4 vCPUs (Intel Xeon).", "Together these used 21 vCPU-minutes."]}}